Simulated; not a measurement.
{"formula": "Sr3ZnSb2O9", "space_group": "P-3m1", "property": "electronic permittivity and Born charges", "method": {"name": "HSE06 perturbation theory, with the ions held, on the structure from r²SCAN", "program": "dft", "known_error": "In our tests of HSE06 on 19 crystals without moments, the electronic permittivity was typically 2% from the measured one, and at worst 35% too low."}, "notes": ["The indices and the reflectance, at normal incidence, hold well below the gap and above the vibrations, and the polarisability is by Clausius and Mossotti's relation. A single permittivity is a mean over directions, and the single index and the reflectance follow from the mean electronic permittivity. The principal indices are listed lowest first, and the birefringence is their spread.", "Tensors have x along a and y in the plane of a and b, and a Born tensor is that of the atom at its site's listed position, with a row for each direction of the field. An element's sites are numbered in the structure's order.", "The values leave out spin–orbit coupling.", "The remaining notes are on the crystal's structure and ground state.", "The gap of an oxide of Zn, Cd, In or tetravalent Sn in r²SCAN is often half the real one."], "caution": "Some of these results are doubtful; see the notes after them.", "values": {"electronic_permittivity": 3.79, "refractive_index": 1.95, "principal_refractive_indices": [1.942, 1.942, 1.958], "birefringence": 0.016, "reflectance_below_the_gap": 0.103, "electronic_polarisability_Å3_per_formula_unit": 22.1, "electronic_permittivity_tensor": [[3.77, 0, 0], [0, 3.77, 0], [0, 0, 3.83]], "born_charges_e": [{"site": "Sr1", "mean": 2.55, "tensor": [[2.6, 0, 0], [0, 2.6, 0], [0, 0, 2.43]]}, {"site": "Sr2", "mean": 2.57, "tensor": [[2.54, 0, 0], [0, 2.54, 0], [0, 0, 2.64]]}, {"site": "Zn", "mean": 2.69, "tensor": [[2.63, 0, 0], [0, 2.63, 0], [0, 0, 2.81]]}, {"site": "Sb", "mean": 4.79, "tensor": [[4.82, 0, 0], [0, 4.82, 0], [0, 0, 4.74]]}, {"site": "O1", "mean": -2.36, "tensor": [[-1.67, 0, 0], [0, -3.05, -1.05], [0, -1.08, -2.36]]}, {"site": "O2", "mean": -2.15, "tensor": [[-2.31, 0.29, -0.38], [0.29, -1.97, 0.22], [-0.4, 0.23, -2.15]]}]}, "structure": {"cell": {"a": 5.648, "c": 6.961}, "sites": [["Sr", "1a", 0, 0, 0], ["Sr", "2d", "1/3", "2/3", 0.3504], ["Zn", "1b", 0, 0, 0.5], ["Sb", "2d", "1/3", "2/3", 0.8281], ["O", "3e", 0.5, 0, 0], ["O", "6i", 0.1691, 0.8309, 0.6753]], "relaxed_in": "r²SCAN", "starting_structure": "a calculated one, made by putting other elements into a structure from the Materials Project or the Crystallography Open Database and relaxing it with the learned potential PET-OMat"}, "ground_state": {"method": "r²SCAN", "program": "dft", "energy_above_hull_meV_per_atom": 21, "magnetic_order": "none"}, "notes_on_the_results": {"notes": ["The structure's stability wasn't tested in HSE06. In r²SCAN a vibration at Γ is imaginary, at 102i cm⁻¹."]}, "run_times": {"this_property": ["HSE06 single point (15 atoms, 36 k-points): 13 s on 16 vCPUs (Intel Xeon).", "HSE06 DFPT permittivity and Born charges with their ground state (15 atoms, 36 k-points, further k-points of its own for the field's response): 99 s on 16 vCPUs (Intel Xeon).", "Together these used 30 vCPU-minutes."]}}